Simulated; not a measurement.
{"formula": "K2TiS3", "space_group": "C2/c", "property": "infrared spectrum", "method": {"name": "r²SCAN+rVV10, from the harmonic vibrations at Γ and the Born charges, with the response to a field in r²SCAN", "program": "dft", "known_error": "In our tests of r²SCAN on 200 measured infrared and Raman lines of 41 crystals, half of the frequencies were within 1.6% and nine in ten within 7%, soft ones worst, but no intensity was compared with a measurement."}, "notes": ["By symmetry, the optical modes are 8Ag + 10Bg, seen in Raman spectra alone; and 7Au + 8Bu, seen in infrared spectra alone.", "Only a few kinds of bond are examined in naming a mode's motion, so it may also stretch others.", "The lines are at their harmonic, transverse frequencies. Stability away from Γ wasn't calculated. Intensities are areas, averaged over directions and for a mole of the formula as it's written. A relative one has the largest as 100, and is null where symmetry forbids the line. Brackets give the direction of the field that is absorbed. Only the main shares of the kinetic energy are given.", "The remaining notes are on the crystal's structure and ground state.", "The gap in r²SCAN+rVV10 is typically 20 to 30% too narrow, by our tests."], "structure": {"cell": {"a": 11.555, "b": 8.312, "c": 6.493, "beta": 93.18}, "sites": [["K", "8f", 0.1576, 0.1659, 0.2234], ["Ti", "4e", 0, 0.5849, 0.25], ["S", "4e", 0, 0.8505, 0.25], ["S", "8f", 0.1398, 0.4862, 0.4999]], "relaxed_in": "r²SCAN+rVV10", "starting_structure": "a calculated one from the Materials Project"}, "values": {"infrared_active_lines": 15, "strongest_line_cm-1": 230, "its_intensity_km_per_mol": 1688, "total_intensity_km_per_mol": 2784, "highest_polar_longitudinal_frequency_cm-1": 501, "lines": [{"frequency_cm-1": 54, "symmetry": "Bu (⊥ b)", "relative_intensity": 1, "raman_active": false, "kinetic_energy": "S 73%, K 24%"}, {"frequency_cm-1": 69, "symmetry": "Ag", "relative_intensity": null, "raman_active": true, "kinetic_energy": "K 64%, S 36%"}, {"frequency_cm-1": 72, "symmetry": "Bg", "relative_intensity": null, "raman_active": true, "kinetic_energy": "S 90%"}, {"frequency_cm-1": 90, "symmetry": "Au (∥ b)", "relative_intensity": 0, "raman_active": false, "kinetic_energy": "K 99%"}, {"frequency_cm-1": 92, "symmetry": "Bg", "relative_intensity": null, "raman_active": true, "kinetic_energy": "K 85%"}, {"frequency_cm-1": 106, "symmetry": "Bg", "relative_intensity": null, "raman_active": true, "kinetic_energy": "K 88%"}, {"frequency_cm-1": 109, "symmetry": "Bu (⊥ b)", "relative_intensity": 3, "raman_active": false, "kinetic_energy": "K 65%, S 24%"}, {"frequency_cm-1": 110, "symmetry": "Bg", "relative_intensity": null, "raman_active": true, "kinetic_energy": "S 47%, K 45%"}, {"frequency_cm-1": 112, "symmetry": "Au (∥ b)", "relative_intensity": 0, "raman_active": false, "kinetic_energy": "K 93%"}, {"frequency_cm-1": 117, "symmetry": "Ag", "relative_intensity": null, "raman_active": true, "kinetic_energy": "K 90%"}, {"frequency_cm-1": 118, "symmetry": "Bu (⊥ b)", "relative_intensity": 0, "raman_active": false, "kinetic_energy": "K 54%, S 33%"}, {"frequency_cm-1": 118, "symmetry": "Bg", "relative_intensity": null, "raman_active": true, "kinetic_energy": "S 53%, K 46%"}, {"frequency_cm-1": 123, "symmetry": "Bu (⊥ b)", "relative_intensity": 4, "raman_active": false, "kinetic_energy": "S 65%, K 32%"}, {"frequency_cm-1": 128, "symmetry": "Ag", "relative_intensity": null, "raman_active": true, "kinetic_energy": "S 59%, K 41%"}, {"frequency_cm-1": 136, "symmetry": "Ag", "relative_intensity": null, "raman_active": true, "kinetic_energy": "K 99%"}, {"frequency_cm-1": 157, "symmetry": "Au (∥ b)", "relative_intensity": 7, "raman_active": false, "kinetic_energy": "K 71%, S 19%"}, {"frequency_cm-1": 157, "symmetry": "Bu (⊥ b)", "relative_intensity": 3, "raman_active": false, "kinetic_energy": "K 52%, S 40%"}, {"frequency_cm-1": 161, "symmetry": "Bg", "relative_intensity": null, "raman_active": true, "kinetic_energy": "S 44%, Ti 35%, K 22%"}, {"frequency_cm-1": 174, "symmetry": "Bu (⊥ b)", "relative_intensity": 0, "raman_active": false, "kinetic_energy": "S 87%"}, {"frequency_cm-1": 178, "symmetry": "Ag", "relative_intensity": null, "raman_active": true, "kinetic_energy": "S 48%, Ti 47%"}, {"frequency_cm-1": 190, "symmetry": "Bg", "relative_intensity": null, "raman_active": true, "kinetic_energy": "S 59%, Ti 38%"}, {"frequency_cm-1": 217, "symmetry": "Bg", "relative_intensity": null, "raman_active": true, "kinetic_energy": "S 54%, Ti 40%"}, {"frequency_cm-1": 221, "symmetry": "Au (∥ b)", "relative_intensity": 0, "raman_active": false, "kinetic_energy": "S 88%"}, {"frequency_cm-1": 230, "symmetry": "Bu (⊥ b)", "relative_intensity": 100, "raman_active": false, "kinetic_energy": "S 52%, Ti 47%", "motion": "stretches Ti–S"}, {"frequency_cm-1": 245, "symmetry": "Ag", "relative_intensity": null, "raman_active": true, "kinetic_energy": "S 99%", "motion": "stretches Ti–S"}, {"frequency_cm-1": 248, "symmetry": "Au (∥ b)", "relative_intensity": 0, "raman_active": false, "kinetic_energy": "S 99%", "motion": "stretches Ti–S"}, {"frequency_cm-1": 326, "symmetry": "Bg", "relative_intensity": null, "raman_active": true, "kinetic_energy": "S 79%, Ti 21%", "motion": "stretches Ti–S"}, {"frequency_cm-1": 345, "symmetry": "Ag", "relative_intensity": null, "raman_active": true, "kinetic_energy": "S 96%", "motion": "stretches Ti–S"}, {"frequency_cm-1": 371, "symmetry": "Au (∥ b)", "relative_intensity": 0, "raman_active": false, "kinetic_energy": "S 98%", "motion": "stretches Ti–S"}, {"frequency_cm-1": 373, "symmetry": "Bg", "relative_intensity": null, "raman_active": true, "kinetic_energy": "S 53%, Ti 47%", "motion": "stretches Ti–S"}, {"frequency_cm-1": 402, "symmetry": "Bu (⊥ b)", "relative_intensity": 14, "raman_active": false, "kinetic_energy": "Ti 61%, S 39%", "motion": "stretches Ti–S"}, {"frequency_cm-1": 457, "symmetry": "Au (∥ b)", "relative_intensity": 31, "raman_active": false, "kinetic_energy": "Ti 51%, S 49%", "motion": "stretches Ti–S"}, {"frequency_cm-1": 479, "symmetry": "Ag", "relative_intensity": null, "raman_active": true, "kinetic_energy": "S 54%, Ti 46%", "motion": "stretches Ti–S"}]}, "ground_state": {"method": "r²SCAN+rVV10", "program": "dft", "energy_above_hull_meV_per_atom": 0, "magnetic_order": "none"}, "notes_on_the_results": {"notes": ["The Born charges, as means over directions and each element's atoms, are 1.24 for K, 3.52 for Ti and −2.00 for S. A line's dipole needn't follow from the mean Born charges, since their principal values run from 1.05 to 1.56 for K, from 1.70 to 6.22 for Ti and from −3.88 to −0.68 for S."]}, "run_times": {"this_property": ["r²SCAN+rVV10 finite-difference Γ-point phonons with their ground state (12 atoms, 80 k-points): 74 s on 16 vCPUs (AMD EPYC).", "r²SCAN DFPT permittivity and Born charges with their ground state (12 atoms, 80 k-points, further k-points of its own for the field's response): 35 s on 16 vCPUs (AMD EPYC).", "Together these used 29 vCPU-minutes."]}}